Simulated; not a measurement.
{"material": "amorphous Zn₅₂Al₂₅Ge₁₅In₈ oxide", "nominal_atomic_percent": {"Al": 10.8, "Ge": 6.48, "In": 3.46, "O": 56.8, "Zn": 22.46}, "how_its_cells_were_made": "The learned potential PET-MAD-S 1.6 cooled 6 melts of about 99 atoms (starting temperature 3100 to 3600 K) at 67 to 79 K/ps, with its pressure corrected to DFT's, to 45% of their starting temperature, and then to 300 K in a few ps. VASP, in r²SCAN+rVV10 without spin, then relaxed each glass's atoms and volume at 0 K. Springs kept the hot anions from pairing. So fast a quench leaves more disorder than a real glass has, and the composition may really crystallise or unmix.", "cell": "Number 1 of 6. One cell's values scatter about the glass's.", "atoms_in_the_cell": {"Al": 11, "Ge": 7, "In": 3, "O": 58, "Zn": 23}, "structure": {"method": "A learned potential's quench, last relaxed in r²SCAN+rVV10 by our DFT code.", "cubic_cell_side_angstrom": 10.728, "positions_angstrom": {"Al": [[7.92, 1.11, 10.73], [5.71, 5.98, 1.55], [7.44, 10.72, 7.81], [10.09, 9.68, 3.59], [9.01, 3.75, 2.23], [4.36, 7.29, 9.79], [4.25, 0.85, 3.87], [5.07, 1.26, 1.21], [6.39, 3.49, 3.06], [5.45, 2.06, 9.29], [1.77, 5.89, 5.62]], "Ge": [[1.03, 7.45, 0.01], [5.39, 3.31, 5.9], [6.09, 9.37, 5.36], [3.53, 10.01, 10.07], [1.17, 2.38, 2.14], [7.97, 7.6, 6.93], [9.72, 5.03, 10.12]], "In": [[3.51, 3.73, 3.62], [7.92, 4.28, 7.7], [8.89, 1.93, 5.27]], "O": [[6.23, 7.46, 2.32], [6.9, 0.96, 9.23], [4.2, 2.22, 5.16], [9.55, 6.92, 6.71], [3.33, 10.57, 5.15], [6.75, 0.52, 1.2], [1.0, 1.64, 0.57], [2.34, 1.68, 3.37], [10.4, 8.52, 0.0], [0.33, 6.11, 9.68], [5.88, 10.54, 4.06], [8.13, 5.49, 9.58], [4.59, 4.58, 6.76], [5.12, 2.23, 2.77], [0.55, 9.56, 4.9], [0.35, 9.28, 7.81], [3.35, 9.87, 8.34], [4.3, 0.81, 10.33], [8.43, 2.7, 0.62], [9.39, 0.31, 10.15], [3.11, 4.18, 9.46], [4.91, 8.1, 5.38], [0.42, 6.3, 4.59], [2.49, 7.3, 9.67], [4.48, 6.85, 8.15], [5.65, 4.29, 4.39], [5.23, 6.02, 10.6], [4.12, 0.02, 2.18], [4.65, 8.77, 10.69], [9.86, 4.92, 1.11], [1.02, 1.75, 8.31], [6.01, 10.38, 6.81], [2.24, 3.76, 1.88], [7.94, 8.94, 8.15], [3.28, 8.35, 3.02], [6.32, 3.63, 8.87], [9.94, 3.68, 9.0], [8.87, 0.15, 4.05], [6.99, 6.15, 6.94], [0.26, 1.71, 5.73], [2.14, 7.51, 6.29], [2.06, 9.65, 0.21], [9.45, 8.17, 3.02], [6.85, 4.64, 1.79], [1.32, 6.85, 1.61], [9.34, 3.84, 6.24], [4.23, 5.24, 2.12], [10.44, 2.88, 2.91], [4.38, 1.96, 7.9], [8.82, 0.7, 7.06], [1.46, 4.81, 6.95], [0.5, 10.42, 2.46], [2.99, 5.5, 4.48], [7.89, 2.66, 3.37], [8.8, 5.36, 3.4], [5.27, 2.81, 0.24], [7.6, 8.45, 5.38], [6.94, 2.69, 6.35]], "Zn": [[7.88, 7.15, 3.21], [10.46, 6.46, 2.71], [4.07, 0.35, 6.91], [0.14, 8.13, 6.04], [7.46, 0.6, 2.96], [7.04, 4.03, 10.66], [2.13, 8.46, 7.95], [0.36, 3.23, 7.03], [10.52, 2.04, 9.84], [9.55, 5.41, 5.19], [5.05, 6.44, 6.33], [4.85, 4.93, 8.67], [4.99, 8.93, 2.13], [0.18, 10.45, 0.58], [2.68, 2.5, 8.6], [0.05, 0.36, 7.19], [1.92, 5.47, 8.67], [3.67, 4.09, 0.57], [3.03, 8.62, 4.93], [2.28, 9.78, 2.22], [1.45, 0.59, 4.77], [9.65, 9.2, 9.11], [2.85, 6.49, 2.76]]}}, "density": {"method": "The volume that VASP's r²SCAN+rVV10 gave after the learned potential's quench.", "known_error": "It was 4% from the measured density (root mean square) in 45 oxide glasses and dense films.", "g_per_cm3": 4.82}, "thermal_conductivity": {"method": "Calculated by the harmonic theory of Allen and Feldman, in r²SCAN+rVV10 without spin, by our plane-wave PAW DFT code. That relaxed the cell's atoms again at its volume, to 0.003 eV/Å, and found its force constants by perturbation theory, at 500 eV and Γ. They were interpolated to 4×4×4 wavevectors, with the long-ranged forces of the Born charges. A mode's diffusivity sums its couplings to the others by the heat flux, and we gave that sum's delta function a Gaussian's standard deviation of 1.1 meV, which is four spacings of the lower half of the modes. The modes have Bose–Einstein statistics, and the structure is frozen at every temperature. Anharmonicity, the long free paths of sound waves, any electrons' heat and a film's interfaces are left out.", "known_error": "It usually reads low, and it failed its check on films. For about 55 bulk oxide glasses at room temperature, it gave a median 0.8 of the measured value, and 0.65 to 1.1 for eight in ten. About a quarter of those were measured as diffusivities, which we multiplied by our own heat capacities. For 19 oxide and nitride films the median was 0.8 too, but that range was 0.5 to 1.6, and it predicted the changes between one laboratory's films no better than assuming none. In–Zn and In–Ga–Zn oxides read 0.45 to 0.75, and no oxide of Hf or Zr could be checked. Other temperatures are nearly unchecked, and the cold values can be much lower still, as Si₃N₄'s was at 100 K.", "at_300_k_w_per_m_k": 0.769, "along_x_y_and_z_at_300_k_w_per_m_k": [0.752, 0.747, 0.807], "by_temperature_w_per_m_k": {"100 K": 0.426, "150 K": 0.563, "200 K": 0.657, "250 K": 0.722, "300 K": 0.769, "400 K": 0.827, "500 K": 0.86, "600 K": 0.88}}, "dielectric_response": {"method": "Perturbation theory in r²SCAN+rVV10 by our DFT code, on a shifted 2×2×2 mesh, with the ions' part from the harmonic modes at Γ. One soft mode can dominate that part in a cell.", "known_error": "These weren't themselves checked against measurements. In 356 oxide cells both constants were a median 2% above those of a method in VASP, whose static constant erred by about 25% against measured oxides. That one was 1.6 to 1.8 times too high for five of nine films with much La or Zr, and only 0.4 to 0.6 of the four highest measured constants, those of Nb₂O₅, SrTa₂O₆, LaLuO₃ and a bismuth borate.", "electronic_dielectric_constant": 3.47, "static_dielectric_constant": 11.3, "mean_born_charges_e": {"Al": 2.79, "Ge": 3.25, "In": 3.25, "O": -1.92, "Zn": 2.09}}, "run_times": ["r²SCAN+rVV10 relaxation, perturbation theory with a field and Allen–Feldman sums in our DFT code (102 atoms): 713 s on 16 vCPUs (AMD EPYC)."]}